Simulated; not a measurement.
{"formula": "Mo2CoRh", "space_group": "Pmmm", "property": "optical response and colour of a metal", "method": {"name": "r²SCAN", "program": "dft", "known_error": "In our tests on 21 metals, its reflectance near 633 nm missed the measured one by 4 percentage points in the median, but by 19 to 28 in copper, TiN and AuAl₂, and in an earlier test by 38 in VN."}, "notes": ["The spectrum is that of independent particles, without local fields or spin–orbit coupling. The free electrons' damping isn't calculated, but taken as 0.1 eV. The transitions between bands are smeared by 0.1 eV, and their lifetimes, which would smooth peaks and dips, are left out.", "A reflectance is a flat surface's at normal incidence, and the colour is that of its mirror reflection in daylight. They and ε are means over polarisations. The film is free-standing and has that mean ε, and the sunlight is AM1.5G. The sphere is far smaller than the wavelength, and a value for a range is a mean over photon energy.", "These are the figures of the magnetic order that is given, and can change much with that order. The plasma energy and colour can be far off if the moments are false.", "The lowest plasmon is taken as the first energy at which ε₁ rises through zero with an ε₂ under 2, or under 5 if that zero is sharp. The strongest peak of energy loss can lie far higher. Over 8 eV ε₁ often grazes zero, so the plasmon can be many eV wide, and another zero could have counted. Its energy hasn't been tested against measurement.", "The remaining notes are on the crystal's structure and ground state.", "r²SCAN puts the magnetic metals Cr, Fe and Co too low in energy beside many of their compounds, so one that has been made can seem unstable, most of all where that element is among its competing phases.", "r²SCAN can give a metal moments that are too large, or that the real one lacks, and can choose the wrong order."], "values": {"unscreened_plasma_energy_of_free_electrons_eV": 5.48, "least_unscreened_plasma_energy_over_polarisations_eV": 4.45, "polarisation_of_plasmon_and_onset": "along a", "lowest_plasmon_eV": 10.05, "interband_onset_eV": null, "reflectance_percent": {"450 nm": 66, "550 nm": 66, "633 nm": 66, "650 nm": 67}, "permittivity_at_633_nm": {"ε1": -5.8, "ε2": 40}, "interband_ε2": {"0.5 eV": 84, "0.75 eV": 87, "1 eV": 69, "1.25 eV": 53, "1.5 eV": 51, "2 eV": 39, "3 eV": 25, "5 eV": 11}, "plasmonic_quality_−ε1/ε2_at_633_nm": 0.14, "colour_CIELAB": {"L*": 85, "a*": 1, "b*": 0, "C*": 1}, "sunlight_absorbed_by_an_opaque_piece_percent": 31, "daylight_through_a_10_nm_film_percent": 10, "width_of_hyperbolic_range_eV": 0.0, "absorption_of_a_small_sphere_in_water_um2_per_um3": {"400 to 700 nm": 7.9, "700 to 1350 nm": 2.7}, "mean_interband_ε2_from_800_to_2500_nm": 68}, "structure": {"cell": {"a": 2.711, "b": 3.789, "c": 5.385}, "sites": [["Mo", "2q", 0, 0, 0.2393], ["Co", "1f", 0.5, 0.5, 0], ["Rh", "1h", 0.5, 0.5, 0.5]], "relaxed_in": "r²SCAN", "starting_structure": "a calculated one from the Alexandria database"}, "ground_state": {"method": "r²SCAN", "program": "dft", "energy_above_hull_meV_per_atom": 81, "magnetic_order": "antiferromagnetic"}, "notes_on_the_results": {"notes": ["The free electrons' plasma energy is 5.48 eV (6.6 along a, 5.2 along b and 4.4 along c). The plasmon is given for light polarised along a, where the crystal conducts best. With the transitions between bands, the lowest plasmon lies at 10.05 eV, where that polarisation's ε₁ rises through zero and ε₂, with the free electrons' part, is 1.5.", "For light polarised along a, the ε₂ of the transitions between bands is already over 1 at 0.3 eV, the lowest energy that is looked at, so no onset is given. A clear window, in which it stays under 1 just above the plasmon, is looked for only where the plasmon lies under 5 eV.", "At 633 nm, depending on the polarisation, it reflects 69% along a, 64% along b and 67% along c, a contrast of 5 points.", "The absorption of a small sphere of it in water has no strong, clear peak between 0.5 and 5 eV, but rises to 37 μm² per μm³ by 5 eV. The sphere's plasmon needs ε₁ near −3.5 and a small ε₂.", "From 0.53 eV to 1.36 eV, ε₁ is negative for one polarisation and positive for another. But to count as hyperbolic it has to be larger in size than ε₂ in both, and no such range is 0.05 eV wide. Within that stretch it comes nearest at 0.68 eV, where ε is −56 + 92i along a, 7.0 + 60i along b and 22 + 122i along c."]}, "run_times": {"this_property": ["r²SCAN single point with independent-particle optics (8 atoms, 864 k-points, 432-point k-mesh for the optics, 139 bands, k·p interpolation between the k-points, spin-polarised): 1.9 min on 16 vCPUs (Intel Xeon)."]}}